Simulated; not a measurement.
{"formula": "HfTa2B4", "space_group": "Immm", "property": "Bader charges", "method": {"name": "r²SCAN, with Bader's analysis of the density", "program": "our DFT code", "known_error": "In our tests on over 100 crystals, our DFT code's and VASP's mean charges of an element differed by 0.01 e in the median, and by about 0.3 e at most, in perchlorates, where our DFT code's match a calculation with all the electrons."}, "notes": ["Sites are numbered by element in the order of the structure's list, and are given only where an element's atoms differ by 0.05 e or more.", "A Bader charge is not an oxidation state: in a salt it's usually smaller, and in an alloy it also counts how the atoms share the space.", "Our own script averages the atoms' charges, and gives any maximum of the density on a bond between two like atoms of a non-metal or metalloid to those atoms.", "Electrons between the atoms, as in an electride, count as an atom's unless the density has a maximum there.", "The values leave out spin–orbit coupling."], "structure": {"cell": {"a": 3.151, "b": 3.346, "c": 14.114}, "sites": [["Hf", "2a", 0, 0, 0], ["Ta", "4j", 0.5, 0, 0.1862], ["B", "4i", 0, 0, 0.4351], ["B", "4j", 0.5, 0, 0.3657]], "relaxed_in": "r²SCAN", "starting_structure": "a calculated one, made by putting other elements into a structure from the Materials Project or the Crystallography Open Database and relaxing it with the learned potential PET-OMat"}, "values": {"mean_charges_e": {"Hf": 1.72, "Ta": 1.15, "B": -1.0}, "charges_of_unlike_sites_e": {"B1": -0.91, "B2": -1.1}, "mean_basin_volumes_Å3": {"Hf": 11.0, "Ta": 13.1, "B": 9.3}}, "ground_state": {"method": "r²SCAN", "program": "our DFT code", "energy_above_hull_meV_per_atom": 17, "magnetic_order": "none"}, "run_times": {"this_property": ["Our DFT code, r²SCAN single point with Bader charges (7 atoms, 1,296 k-points): 27 s on 4 vCPUs (AMD EPYC)."]}}